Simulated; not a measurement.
{"formula": "Co4Pd3", "space_group": "I4/mmm", "property": "magnetic ground state among collinear orders", "method": {"name": "r²SCAN", "program": "dft", "known_error": "On metals of V to Ni other than oxides and halides in our tests, it told rightly whether a magnet has a net moment or is an antiferromagnet in 82 of 96, made strong magnets' net moments 14% too large on average, and gave moments to 13 of 22 that have no magnetic order. Its competing phases and elements may have used one too. Put on one zero, their energies agreed within 0.13 meV per atom in nine of ten, but about one magnetic run in fifty ended in another state."}, "notes": ["The moments are spins alone, and a site's is that within a sphere whose radius is about 0.4 of its atom's shortest bond.", "A label such as Co1 counts that element's sites, in the structure's order.", "Moments that are too large can reverse the polarisation's sign, as they do in iron.", "r²SCAN puts the magnetic metals Cr, Fe and Co too low in energy beside many of their compounds, so one that has been made can seem unstable, most of all where that element is among its competing phases.", "In our tests r²SCAN made most magnetic metals' net moments too large, a few by over half. A weak moment can be several times too large, and even a large one may not be real."], "caution": "Some of these results are doubtful; see the notes after them.", "values": {"magnetic_order": "ferromagnetic", "kind_of_order_is_decided_in_this_method": true, "net_moment_μB_per_formula_unit": 8.67, "magnetisation_T": 1.14, "site_moments_μB": {"Co1": 2.09, "Co2": 2.06, "Pd1": 0.33, "Pd2": 0.27}, "spin_polarisation_at_fermi_level_percent": -62, "list_of_orders": [{"order": "parallel spins", "energy_meV_per_magnetic_atom": 0}, {"order": "spins opposed in none of the Co1–Co2 pairs at 2.44 Å, none of the Co2–Co2 pairs at 3.74 Å and all of the Co1–Co1 pairs at 6.09 Å", "energy_meV_per_magnetic_atom": 8.2}, {"order": "spins opposed in none of the Co1–Co2 pairs at 2.44 Å, 1/5 of the Co2–Co2 pairs at 3.74 Å and none of the Co1–Co1 pairs at 6.09 Å", "energy_meV_per_magnetic_atom": 15.5}, {"order": "spins opposed in all of the Co1–Co2 pairs at 2.44 Å, none of the Co2–Co2 pairs at 3.74 Å and none of the Co1–Co1 pairs at 6.09 Å", "energy_meV_per_magnetic_atom": 347}]}, "structure": {"cell": {"a": 2.642, "c": 25.436}, "sites": [["Co", "4e", 0, 0, 0.1357], ["Co", "4e", 0, 0, 0.4261], ["Pd", "2a", 0, 0, 0], ["Pd", "4e", 0, 0, 0.2918]], "relaxed_in": "r²SCAN", "starting_structure": "a calculated one from the Alexandria database"}, "ground_state": {"method": "r²SCAN", "program": "dft", "energy_above_hull_meV_per_atom": 46}, "notes_on_the_results": {"notes": ["By their coarse meshes of k-points, the list's energies can be several meV off.", "The polarisation is averaged over about 0.1 eV, and is negative since it favours the minority spin.", "This is the lowest state found from 19 collinear starts. The list's distances and energies, per Co, are from rougher runs with fewer k-points, on the structure relaxed from parallel spins. With the two compared states relaxed and with the full k-points, the best other state lies 10.0 meV per Co higher. The list leaves out further states, from +24 up."]}}